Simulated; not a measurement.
{"formula": "Ag2Cu2Cl5", "space_group": "P2_1/m", "property": "Bader charges", "method": {"name": "r²SCAN+U+rVV10 (U = 3 eV on Cu), with Bader's analysis of the density", "program": "our DFT code", "known_error": "In our tests on over 100 crystals, our DFT code's and VASP's mean charges of an element differed by 0.01 e in the median, and by about 0.3 e at most, in perchlorates, where our DFT code's match a calculation with all the electrons."}, "notes": ["Sites are numbered by element in the order of the structure's list, and are given only where an element's atoms differ by 0.05 e or more.", "A Bader charge is not an oxidation state: in a salt it's usually smaller, and in an alloy it also counts how the atoms share the space.", "Our own script averages the atoms' charges, and gives any maximum of the density on a bond between two like atoms of a non-metal or metalloid to those atoms.", "The remaining notes are on the crystal's structure and ground state.", "r²SCAN+U+rVV10 can choose the wrong magnetic order, or give one to a crystal that really has none.", "With a U, an order of the d orbitals can distort a crystal far more than it really does."], "caution": "The crystal's structure or ground state is in some doubt; see the notes after the results.", "structure": {"cell": {"a": 6.445, "b": 7.056, "c": 8.77, "beta": 110.25}, "sites": [["Ag", "2e", 0.3169, 0.25, 0.1615], ["Ag", "2e", 0.6534, 0.25, 0.977], ["Cu", "4f", 0.0063, 0.0461, 0.6958], ["Cl", "2a", 0, 0, 0], ["Cl", "2e", 0.1392, 0.25, 0.3966], ["Cl", "2e", 0.7356, 0.25, 0.6123], ["Cl", "4f", 0.3689, 0.0057, 0.7818]], "relaxed_in": "r²SCAN+U+rVV10 (U = 3 eV on Cu)", "starting_structure": "a calculated one from the Alexandria database"}, "values": {"mean_charges_e": {"Ag": 0.63, "Cu": 0.78, "Cl": -0.56}, "charges_of_unlike_sites_e": {"Cl1": -0.63, "Cl2": -0.56, "Cl3": -0.51, "Cl4": -0.56}, "mean_basin_volumes_Å3": {"Ag": 18.7, "Cu": 13.1, "Cl": 24.7}}, "ground_state": {"method": "r²SCAN+U+rVV10", "program": "our DFT code", "energy_above_hull_meV_per_atom": 49, "magnetic_order": "antiferromagnetic"}, "notes_on_the_results": {"notes": ["The remaining notes are on the crystal's structure and ground state.", "The crystal's relaxation began in space group C2/m with 9 atoms in the primitive cell, and didn't keep that symmetry.", "Where a spin is spread over several atoms, as here, the gap in r²SCAN+U+rVV10 was mostly from a tenth to nearly all of HSE06's in our tests."]}, "run_times": {"this_property": ["Our DFT code, r²SCAN+U+rVV10 single point with Bader charges (36 atoms, 160 k-points, spin-polarised): 3.4 min on 32 vCPUs (Intel Xeon)."]}}